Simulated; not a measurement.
{"formula": "TiAs", "space_group": "P6_3/mmc", "property": "shifts of the vibrations at Γ with pressure", "method": {"name": "harmonic modes at Γ, from force constants by perturbation theory in r²SCAN, in cells with 2% less and more volume, with the shape and atoms relaxed", "program": "The DFT code, with our own scripts for the modes and their slopes", "known_error": "In our only test on a metal, Sb, the slope was nearly twice the measured one, while in 14 insulators without moments, half of 62 measured slopes, all under 10 cm⁻¹ per GPa, were met within 0.4."}, "notes": ["A Grüneisen parameter is −d ln ν/d ln V, and a slope is that times the frequency over the bulk modulus, both at zero pressure and 0 K.", "In our tests on 20 non-magnetic metals in r²SCAN, 1.5 times the k-points along each axis changed the highest line's Grüneisen parameter by 3% or less in 18, and by 10 and 14% in the other two.", "In our tests, two codes' Grüneisen parameters differed by up to 0.15 for lines above 170 cm⁻¹, and mostly by up to 0.4 for those from 90 to 150, and none under 90 was compared.", "The k-points can move a metal's low modes far: in our tests a denser mesh raised one by half in one metal, and made a large imaginary one real in another."], "caution": "Some of these results are doubtful; see the notes after them.", "structure": {"cell": {"a": 3.672, "c": 6.039}, "sites": [["Ti", "2a", 0, 0, 0], ["As", "2c", "1/3", "2/3", 0.25]], "relaxed_in": "r²SCAN", "starting_structure": "a calculated one from the Materials Project"}, "values": {"highest_mode_slope_cm-1_per_GPa": 4.0, "highest_mode_gruneisen_parameter": 1.8, "least_gruneisen_parameter_of_modes_from_50_cm-1": 1.35, "modes": [{"frequency_cm-1": 191, "symmetry": "E2g", "allowed_in": "Raman", "gruneisen_parameter": 1.35, "slope_cm-1_per_GPa": 2.1, "kinetic_energy_and_motion": "As 100%"}, {"frequency_cm-1": 224, "symmetry": "B1g", "allowed_in": "neither Raman nor infrared", "gruneisen_parameter": 1.37, "slope_cm-1_per_GPa": 2.5, "kinetic_energy_and_motion": "As 100%"}, {"frequency_cm-1": 235, "symmetry": "E2u", "allowed_in": "neither Raman nor infrared", "gruneisen_parameter": 1.54, "slope_cm-1_per_GPa": 3.0, "kinetic_energy_and_motion": "Ti 100%"}, {"frequency_cm-1": 254, "symmetry": "A2u", "allowed_in": "infrared", "gruneisen_parameter": 2.28, "slope_cm-1_per_GPa": 4.7, "kinetic_energy_and_motion": "Ti 61%, As 39%; stretches Ti–As"}, {"frequency_cm-1": 270, "symmetry": "B2u", "allowed_in": "neither Raman nor infrared", "gruneisen_parameter": 2.02, "slope_cm-1_per_GPa": 4.4, "kinetic_energy_and_motion": "Ti 100%"}, {"frequency_cm-1": 270, "symmetry": "E1u", "allowed_in": "infrared", "gruneisen_parameter": 1.8, "slope_cm-1_per_GPa": 4.0, "kinetic_energy_and_motion": "Ti 61%, As 39%; stretches Ti–As"}], "bulk_modulus_GPa": 123, "percent_change_of_axes_for_1_percent_of_volume": {"a": 0.42, "c": 0.16}}, "ground_state": {"method": "r²SCAN", "program": "dft", "energy_above_hull_meV_per_atom": 7, "magnetic_order": "none"}, "notes_on_the_results": {"notes": ["If it's really a metal, free electrons largely hide the infrared lines.", "A separate calculation of its harmonic spectrum, by frozen waves, found no imaginary mode at its own wavevectors.", "The remaining notes are on the crystal's structure and ground state.", "The crystal lies 7 meV per atom above another structure of this formula, one from the Materials Project in space group P6_3/mmc too but with its atoms arranged differently."]}, "run_times": {"this_property": ["r²SCAN relaxation in a fixed cell, 7 runs (4 atoms, 3,564 k-points, 1 step): 6 to 8 s each on 16 vCPUs, summing to 49 s.", "r²SCAN DFPT Γ-point phonons with their ground state, 3 runs (4 atoms, 3,564 k-points): 3.7 to 5.0 min each on 16 vCPUs (Intel Xeon), summing to 13 min.", "Together these used 3.6 vCPU-hours."]}}